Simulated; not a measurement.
{"formula": "TaNiP", "space_group": "Pnma", "property": "surface energy and work function", "of": {"face": "(2 1 0)", "termination": "P, with Ta at 0.25 Å beneath it as cut"}, "method": {"name": "r²SCAN on a slab", "program": "dft", "known_error": "In our r²SCAN tests, work functions were 0.2 eV too low on average and up to 0.7 (37 faces of 16 crystals), and five elements' mean surface energies within 21% of measurement; compounds' are untested."}, "notes": ["The slab has no spin, so any moment that Ni would take up at the face is left out.", "The surface stress is rough: in our test on one face of a metal, it went from 0.8 to 1.9 N/m with the mesh and the thickness.", "The slab is bare and stoichiometric. A learned potential (PET-OMat) chose its cut and starting positions, from which r²SCAN relaxed it. A reconstruction may have been missed, and no other thickness was tried.", "The values leave out spin–orbit coupling."], "values": {"surface_energy_J_per_m2": 1.72, "work_function_eV": 4.43, "tensile_surface_stress_averaged_over_directions_N_per_m": 3.8, "outer_atoms_move_out_from_slab_middle_A": {"P": 0.03}}, "structure": {"cell": {"a": 6.085, "b": 3.559, "c": 7.059}, "sites": [["Ta", "4c", 0.021, 0.25, 0.1656], ["Ni", "4c", 0.1512, 0.25, 0.5698], ["P", "4c", 0.2841, 0.25, 0.8777]], "relaxed_in": "r²SCAN", "starting_structure": "a calculated one from the Materials Project", "slab": {"atoms": 60, "thickness_A": 11.6, "surface_cell": {"a": 7.06, "b": 9.37, "gamma": 90.0}}}, "ground_state": {"method": "r²SCAN", "program": "dft", "energy_above_hull_meV_per_atom": 0, "magnetic_order": "none"}, "notes_on_the_results": {"notes": ["The cut breaks 18.2 Ta–Ni (2.76 to 2.80 Å), 12.1 Ni–P (2.26 to 2.27 Å), 12.1 Ta–P (2.59 to 2.61 Å), 9.1 Ta–Ta (2.95 to 3.27 Å) and 3.0 Ni–Ni (2.74 Å) bonds per nm², for the two new faces together."]}, "run_times": {"this_property": ["The learned potential PET-OMat, first guess at the structure, which DFT may not use (12 atoms): 9 s on 4 vCPUs (AMD EPYC).", "The learned potential PET-OMat, screening and relaxations of candidate slabs, 3 runs (at most 112 atoms): from 44 s (1 face) to 3.2 min (14 faces) on 16 vCPUs (AMD EPYC), summing to 4.9 min.", "r²SCAN relaxation in a fixed cell, 4 runs (cell with vacuum): from 24 s (24 atoms, 66 k-points, 6 steps) to 2.0 min (60 atoms, 24 k-points, 7 steps) on 16 vCPUs (AMD EPYC), summing to 3.3 min.", "r²SCAN single point, 7 runs: from 16 s (12 atoms, 1,440 k-points) to 82 s (60 atoms, 48 k-points, cell with vacuum) on 16 vCPUs (AMD EPYC), summing to 3.8 min.", "Together these used 3.2 vCPU-hours.", "These runs were for 4 cuts of its faces together."]}}